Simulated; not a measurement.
{"step": "Ir(CH2CHCH2)(CO)3* → Ir(CH2CHCH)(CO)3* + H*", "face": "IrSi(011)", "about": "Part of a network of reactions for the thermal atomic layer deposition of IrSi on itself. The slab was cut from the crystal at rev-vdW-DF2's lattice (a = 5.556, b = 3.295, c = 6.265 Å), and is 7.4 Å thick, with its lowest 50% of atoms held and Si outermost. In rev-vdW-DF2 it had the lowest surface energy, by only 1 to 3%, of 38 endings of 9 low-index faces that aren't polar, each in its smallest cell, at chemical potentials midway between those of the film's equilibria with its two neighbouring solids. In rev-vdW-DF2's tests of this slab with Cl, CO and an adatom, a finer k-mesh than the energies' moved an energy of adsorption by up to 0.03 eV (1.6%), and more held layers by 0.07 eV (4.1%), where the percentages are of those energies' mean size.", "method": "Plane-wave PAW DFT in our DFT code. rev-vdW-DF2 made the structures and vibrations, from starts that learned potentials proposed, and r²SCAN+rVV10, optB88-vdW and RPBE are single points on those structures. optB88-vdW is close kin to rev-vdW-DF2, so their agreement shows little, and RPBE has no dispersion, so it binds large fragments too weakly. A star marks what is adsorbed. Each fragment is alone in its cell on a clean face, where a film that grows is crowded and rough. Energies are electronic, with no zero-point energy unless they say so. The slab is Ir48Si48, with its lowest 48 atoms held, in a cell of 1.57 nm² by 25 Å, with a dipole correction. Its k-mesh is 2×2 shifted for structures and 2×2 shifted for energies, which are extrapolated from a Gaussian smearing of 0.2 eV. Each energy had a search for lower electronic states. rev-vdW-DF2's also tested for a magnet, and the other methods have spin only where it found one. Wavenumbers are with the slab held still, so by the reduced mass the stretch of a bond to one of its atoms is too low, by up to about half where that atom is much the lighter. Reactants and products are each at their lowest found, and apart, from runs that aren't among those timed here. For a metal complex that any cycle doses, a whole silane, H2, O2, O3 and N2O, that is only among the forms in which it lands from the gas. Free molecules and solids were relaxed in rev-vdW-DF2 too, in cells and meshes of their own, and each method has one cutoff for them and the slab. Atoms count as bonded within 1.22 times the sum of their covalent radii plus 0.1 Å, and hollows of different stacking aren't told apart.", "search": "The learned potential PET-MAD began 18 scans and 40 guesses with the bonds half made, and refined the lowest, which it also tried at 24 other places. Another learned potential climbed from 32 copies of the lowest tops. DFT tried 3 of the lowest paths, and a lower one may exist. Moves between sites and conformers are taken to be faster than the step. One calculator jumped between all these structures, which is the likely cause of any warning on its trajectory's energy.", "known_errors": ["Against 15 barriers of small molecules on Ru, Rh, Ir and NiAl, derived from measurements (three are those of functionals that match molecular beams, one of them RPBE), the mean absolute error was 0.41 eV (46% of the mean size) in rev-vdW-DF2, 0.50 (55%) in r²SCAN+rVV10, 0.35 (39%) in optB88-vdW and 0.16 (18%) in RPBE. On average rev-vdW-DF2 put the 7 from the gas 0.56 eV (77%) too low, the 5 splittings on the surface 0.29 eV (31%) too low and the 3 recombinations 0.28 eV (22%) too high. In rev-vdW-DF2, 29 differences between them of over 0.2 eV (0.87 on average) were 58% off, and 86% had the right sign. So rev-vdW-DF2 missed our pass mark (0.2 eV and 25%, with differences under 50% off and 85% right in sign). RPBE met it. Trends between faces are barely tested. No measured case had a halogen, a precursor or a large ligand, or was on Mo or a silicide.", "In all 26 whole reactions that were checked against tabulated enthalpies (of metal halides, carbonyls and RuO₄), all four methods put the way from the gaseous precursor to the film too far uphill, by a mean 1.6 to 1.9 eV a molecule (47% to 57% of the mean size). Their spread doesn't show this error, and how it's shared among the steps is unknown.", "A random 162 steps were searched again on PET-MAD alone, about three times as hard and from another seed. In rev-vdW-DF2 its top was over 0.1 eV lower (about 14% of a typical barrier) in 24, and that much higher in 11. Only 10 of the lower ones were converged saddles that lead to the products, and those were at most 0.5 eV lower.", "As a test of the program alone, VASP made r²SCAN+rVV10 single points on the same structures for 1099 steps of smaller fragments without spin. Its barriers differed from our DFT code's by a mean 0.004 eV (0.6% of their mean size), and by at most 0.03."], "outcome": "The top is a saddle that was converged on DFT's forces, with a negative curvature along its mode. DFT relaxations from its two sides gave the structures before and after it. Those could stop at 0.05 eV/Å, so either may be a shelf and no true minimum.", "top_above_the_reactants_eV": {"rev-vdW-DF2": 1.72, "r²SCAN+rVV10": 1.86, "optB88-vdW": 1.71, "RPBE": 1.72, "range": "0.15 eV, 9% of their mean size (0.15 eV without RPBE)"}, "top_above_the_free_molecule_eV": {"rev-vdW-DF2": -1.22, "r²SCAN+rVV10": -1.67, "optB88-vdW": -1.11, "RPBE": 0.7, "range": "2.37 eV, 202% of their mean size (0.56 eV without RPBE)", "signs": "differ, but only by RPBE's"}, "reaction_energy_eV": {"rev-vdW-DF2": 0.31, "r²SCAN+rVV10": 0.4, "optB88-vdW": 0.41, "RPBE": 0.42, "range": "0.11 eV, 29% of their mean size (0.10 eV without RPBE)", "signs": "agree"}, "rates": {"about": "By transition-state theory, at kT/h over the highest in free energy of the top and the two sides, with no tunnelling, diffusion or count of equivalent paths. Where two fragments meet, a constant is per site, and is to be multiplied by both coverages. The adsorbate's atoms vibrate harmonically on a rigid slab, with imaginary modes and those under 50 cm⁻¹ raised to that, which understates the entropy of what is loosely bound.", "°C": [200, 300, 400], "forward": {"rev-vdW-DF2_zero_point_change_to_the_top_eV": -0.22, "rev-vdW-DF2_prefactor_over_the_top_at_300_°C_per_s": "2.5e+13", "log10_rate_constant_per_s": {"rev-vdW-DF2": [-2.7, 0.2, 2.2], "r²SCAN+rVV10": [-4.2, -1.1, 1.2], "optB88-vdW": [-2.6, 0.3, 2.3], "RPBE": [-2.8, 0.1, 2.2], "range": [1.6, 1.4, 1.1], "range_without_RPBE": [1.6, 1.4, 1.1]}}, "backward": {"rev-vdW-DF2_zero_point_change_to_the_top_eV": -0.06, "rev-vdW-DF2_prefactor_over_the_top_at_300_°C_per_s": "7.8e+12", "log10_rate_constant_per_s": {"rev-vdW-DF2": [-1.4, 1.1, 2.9], "r²SCAN+rVV10": [-2.1, 0.6, 2.4], "optB88-vdW": [-0.3, 2.0, 3.7], "RPBE": [-0.4, 2.0, 3.6], "range": [1.8, 1.4, 1.3], "range_without_RPBE": [1.8, 1.4, 1.3]}}, "from_the_gas": {"about": "Of an ideal gas that is trapped at every collision, and then either leaves or takes this step, on 15 sites a nm².", "collisions_per_site_and_s_at_10_Pa": [4500.0, 4100.0, 3800.0], "log10_chance_per_collision": {"rev-vdW-DF2": [0.0, 0.0, 0.0], "r²SCAN+rVV10": [0.0, 0.0, 0.0], "optB88-vdW": [0.0, 0.0, 0.0], "RPBE": [-13.1, -12.0, -11.1], "range": [13.1, 12.0, 11.1], "range_without_RPBE": [0.0, 0.0, 0.0]}}}, "in_rev-vdW-DF2": {"apart": {"Ir(CH2CHCH2)(CO)3*": "Ir to 1 Ir and 1 Si; C to 1 Si; C to 1 Ir; O to 1 Si", "Ir(CH2CHCH)(CO)3*": "Ir to 3 Ir; C to 1 Si (×2); C to 1 Ir (×2)", "H*": "H to 1 Ir"}, "along_the_path": {"before": {"eV_against_the_top_on_the_structures_mesh": -1.71, "parting_C7–H8_Å": 1.1, "bonded": "Ir to 1 Ir and 1 Si; C to 1 Si; C to 1 Ir; O to 1 Si"}, "top": {"eV_against_the_top_on_the_structures_mesh": 0.0, "parting_C7–H8_Å": 1.64, "bonded": "Ir to 1 Ir and 1 Si; C to 1 Si; H to 1 Ir; C to 1 Ir; O to 1 Si"}, "after": {"eV_against_the_top_on_the_structures_mesh": -1.09, "parting_C7–H8_Å": 3.14, "bonded": "Ir to 1 Ir and 1 Si; C to 1 Si; H to 1 Ir; C to 1 Ir; O to 1 Si"}}, "at_the_top": {"bonds_to_the_slab_Å": {"Ir1–Si(s)": [2.64], "Ir1–Ir(s)": [2.94], "C7–Si(s)": [1.85], "H8–Ir(s)": [1.9], "C14–Ir(s)": [1.99], "O15–Si(s)": [1.84]}, "own_bonds_Å": {"Ir1–C2": 2.32, "Ir1–C5": 2.45, "C2–C5": 1.41, "C5–C7": 1.45, "Ir1–C10": 1.93, "C10–O11": 1.15, "Ir1–C12": 1.87, "C12–O13": 1.15, "Ir1–C14": 2.1, "C14–O15": 1.3}, "bader_charge_e": -1.38, "bader_charges_e": {"Ir1": 0.46, "C2": -0.09, "C5": -0.09, "C7": -0.72, "C10": 0.94, "O11": -1.1, "C12": 0.98, "O13": -1.1, "C14": 0.4, "O15": -1.28}, "work_function_eV": {"clean": 4.95, "with_it": 4.64}, "d_band_centre_of_the_bonded_atoms_when_clean_eV": -2.1, "largest_move_of_a_slab_atom_Å": 0.21, "wavenumbers_cm-1": "1320i 48 53 62 72 81 91 104 142 178 197 243 310 347 376 383 401 425 436 452 488 491 506 535 653 746 763 771 887 921 930 948 1029 1105 1165 1211 1233 1389 1466 1991 2027 2918 3039 3041 3129", "structure_Å": "Ir1 0.00 0.00 1.95; C2 1.03 1.40 3.48; H3 1.41 0.78 4.30; H4 0.30 2.17 3.76; C5 1.81 1.60 2.33; H6 1.49 2.44 1.68; C7 2.96 0.87 1.86; H8 4.21 1.62 1.11; H9 3.44 0.14 2.52; C10 1.08 -1.37 2.78; O11 1.69 -2.13 3.39; C12 -1.62 -0.64 2.64; O13 -2.62 -1.02 3.06; C14 -1.11 1.56 1.10; O15 -1.17 2.78 1.56; Ir(s) 0.60 0.31 -0.91; Si(s) 0.29 -1.85 0.09; Si(s) 2.82 0.65 0.03; Ir(s) 4.77 1.91 -0.68; Ir(s) -2.01 1.24 -0.65; Si(s) -1.80 3.69 0.10"}}, "run_times": ["a search for a fragment's poses with the learned potential PET-MAD (111 atoms): 1,327 s on 16 vCPUs (AMD EPYC).", "a search for a step's saddles with the learned potential PET-MAD (111 atoms): 1,591 s on 16 vCPUs (AMD EPYC).", "rev-vdW-DF2 search for a saddle and its ends in our DFT code, with the learned potential PET-MAD choosing the steps, 2 runs (111 atoms): 905 to 962 s each on 16 vCPUs (AMD EPYC, Intel Xeon).", "rev-vdW-DF2 relaxation of a slab in our DFT code (96 atoms): 55 s on 16 vCPUs (AMD EPYC).", "rev-vdW-DF2 single point on a slab in our DFT code, with a search for lower electronic states, 3 runs (96 to 111 atoms): 29 to 343 s each on 16 vCPUs (AMD EPYC).", "r²SCAN+rVV10 single point on a slab in our DFT code, with a search for lower electronic states, 2 runs (96 to 111 atoms): 116 to 162 s each on 16 vCPUs (AMD EPYC).", "optB88-vdW single point on a slab in our DFT code, with a search for lower electronic states, 2 runs (96 to 111 atoms): 31 to 54 s each on 16 vCPUs (AMD EPYC).", "RPBE single point on a slab in our DFT code, with a search for lower electronic states, 2 runs (96 to 111 atoms): 21 to 41 s each on 16 vCPUs (AMD EPYC).", "searches for saddles and their ends with a learned potential, and not DFT (111 atoms): 24 s on one shared H100.", "rev-vdW-DF2 force constants of an adsorbate by finite differences in our DFT code, 3 runs (111 atoms): 636 to 1,008 s each on 16 vCPUs (AMD EPYC, Intel Xeon)."]}